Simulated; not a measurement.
{"formula": "YAlC", "space_group": "Cmcm", "property": "orbital make-up of the electronic states", "method": {"name": "r²SCAN+rVV10, with Löwdin's projections of the states", "program": "our DFT code", "known_error": "In our tests on 61 crystals, our DFT code and VASP agreed within 0.05 eV on a centre and 1 point on a share nine times in ten, but another choice of orbitals often changes a share by 10 to 60% of itself, and typically moves a centre by 0.1 eV, or by 0.3 for an early metal's d and 0.7 for a metal's p."}, "notes": ["Our DFT code projects the states on free atoms' orbitals, made orthogonal by Löwdin's method, and our own script averages over energy, so counts and shares are approximate.", "A shell's centre is the mean energy of the middle 80% of its filled states, over all its element's atoms, and its marks are the means around their 10% and 90% points. Its count includes its share of the bonds, so a formally empty shell has one too.", "Energies are from the Fermi level, and states are counted down to −17 eV. A shell may have gaps between its marks, so its centre is a mean and needn't be a level. Weight in a distant band can pull a mark far out, and the centre too.", "Densities of states are of both spins, and are converged to about 5%, except beside narrow peaks and in dips. Those at the Fermi level are averaged over about 0.1 eV, so beside a steep edge they take in its tail.", "The rest of the states lies in shells that aren't named, such as most elements' outer s, or in no orbital, as between the atoms. Most metals' empty p shells aren't projected on, so their neighbours' counts and shares take in part of that weight.", "The d shell of Y is wide enough to take in part of the neighbours' states, so its weight in the filled states and at the Fermi level can be too high."], "structure": {"cell": {"a": 3.4, "b": 11.404, "c": 5.035}, "sites": [["Y", "4c", 0, 0.1723, 0.25], ["Al", "4c", 0, 0.4293, 0.25], ["C", "4c", 0, 0.8277, 0.25]], "relaxed_in": "r²SCAN+rVV10", "starting_structure": "a calculated one from the Materials Cloud three-dimensional crystals database, as copied in the data set Massive Atomic Diversity"}, "values": {"filled_shells": {"Y 4d": {"electrons_per_atom": 2.0, "centre_eV": null, "lower_mark_eV": null, "upper_mark_eV": -1.1}, "Al 3p": {"electrons_per_atom": 1.9, "centre_eV": null, "lower_mark_eV": null, "upper_mark_eV": -1.3}, "C 2p": {"electrons_per_atom": 3.5, "centre_eV": -2.97, "lower_mark_eV": -5.5, "upper_mark_eV": -1.4}}, "states_at_the_fermi_level_per_eV_per_atom": 0.12, "mean_states_per_eV_per_atom_in_ranges_from_the_fermi_level": {"−1.5 to 0 eV": 0.24, "−0.3 to 0 eV": 0.091, "0 to 0.3 eV": 0.15, "0 to 1.5 eV": 0.3}, "shares_at_the_fermi_level_percent": {"Y 4d": 43, "C 2p": 25, "Al 3p": 21, "the rest": 11}, "states_at_the_fermi_level_per_eV_per_atom_of_its_element": {"Y 4d": 0.16, "Al 3p": 0.076, "C 2p": 0.093}}, "ground_state": {"method": "r²SCAN+rVV10", "program": "our DFT code", "energy_above_hull_meV_per_atom": 4, "magnetic_order": "none"}, "notes_on_the_results": {"notes": ["Part of Y 4d lies far down, among the s bands, which pull its lower mark down to −9.1 eV, and can pull its centre too, which comes out at −3.34 eV, so neither is given as a value.", "Part of Al 3p lies far down, among the s bands, which pull its lower mark down to −10.1 eV, and can pull its centre too, which comes out at −3.81 eV, so neither is given as a value.", "Within 1.5 eV of the Fermi level the density of states, per eV and atom and averaged over about 0.1 eV, is highest (0.60) at the lower end of that range. Within 1.5 eV of the Fermi level it is lowest (0.085) at −0.20 eV."]}, "run_times": {"this_property": ["Our DFT code, r²SCAN+rVV10 single point with density of states (6 atoms, 847 k-points, 5,200-point k-mesh for the density of states): 28 s on 16 vCPUs (Intel Xeon)."]}}